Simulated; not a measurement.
{"formula": "YAgSn2S4", "space_group": "P2/m", "property": "spin–orbit splittings at the band edges", "method": {"name": "r²SCAN with spin–orbit coupling", "program": "dft", "known_error": "In our tests on 11 semiconductors with no atom heavier than tellurium, r²SCAN's split-off energies were typically 5% under the measured ones (in Carrier and Wei, arXiv:cond-mat/0403409), while its gaps are usually too narrow, and its spin splittings have had only one test against measurement (Sakano et al., arXiv:1205.3005)."}, "notes": ["The bands, and so the gap, were made self-consistent with spin–orbit coupling, with no atom moved.", "The crystal has an inversion, which with time reversal keeps every level twofold, so no band's spins are split.", "Coordinates of k are in the reciprocal axes of the conventional cell.", "The remaining notes are on the crystal's structure and ground state.", "r²SCAN puts Cu's and Ag's filled d levels too high, so such a compound's gap is typically 0.6 to 1.1 eV too narrow, and can close."], "values": {"r²SCAN_gap_without_the_coupling_eV": 0.77, "r²SCAN_gap_with_the_coupling_eV": 0.74, "valence_top_at": "zone-boundary point k = (0, 0.5, 0)", "conduction_bottom_at": "zone-boundary point k = (0, 0, 0.5)", "valence_spin_splitting_meV": 0, "valence_spin_splitting_coefficient_α_eV_Å": 0, "conduction_spin_splitting_meV": 0, "conduction_spin_splitting_coefficient_α_eV_Å": 0}, "structure": {"cell": {"a": 6.853, "b": 4.02, "c": 7.111, "beta": 109.16}, "sites": [["Ag", "1a", 0, 0, 0], ["Y", "1e", 0.5, 0.5, 0], ["Sn", "1f", 0, 0.5, 0.5], ["Sn", "1g", 0.5, 0, 0.5], ["S", "2m", 0.2632, 0, 0.7649], ["S", "2n", 0.2519, 0.5, 0.2365]], "relaxed_in": "r²SCAN", "starting_structure": "a calculated one from the Alexandria database"}, "ground_state": {"method": "r²SCAN", "program": "dft", "energy_above_hull_meV_per_atom": 119, "magnetic_order": "none"}, "notes_on_the_results": {"notes": ["Without the coupling, neither edge is a threefold level that lies clear of the other bands, so no split-off energy is given."]}, "run_times": {"this_property": ["r²SCAN+SOC single point with band energies (8 atoms, 80 k-points, with a search for the band edges over many further k-points): 12 s on 16 vCPUs (AMD EPYC)."]}}